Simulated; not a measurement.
{"formula": "Rb4BiH", "space_group": "Cmcm", "property": "refractive index and optical absorption", "method": {"name": "r²SCAN with spin–orbit coupling, by independent particles, with the shift that would give HSE06's gap without the coupling, and without excitons, local fields or phonons", "program": "dft", "known_error": "In our tests it missed 15 measured gaps of compounds of Tl, Pb or Bi by 0.4 eV on average, mostly too low, and eight refractive indices were 4% too high."}, "notes": ["Each transition is smeared by 0.1 eV, which limits how well an onset is placed.", "The remaining notes are on the crystal's structure and ground state.", "Without spin–orbit coupling, the gap in r²SCAN+rVV10 of a compound of Pb, Bi or Po can be far wider than the real one, as it is in PbTe and Bi₂Te₃.", "With spin–orbit coupling a gap in r²SCAN+rVV10 is usually too narrow, so it needn't be nearer the real one than the gap without."], "structure": {"cell": {"a": 6.114, "b": 19.409, "c": 7.965}, "sites": [["Rb", "4a", 0, 0, 0], ["Rb", "4c", 0, 0.4254, 0.25], ["Rb", "8f", 0, 0.1927, 0.0088], ["Bi", "4c", 0, 0.6254, 0.25], ["H", "4c", 0, 0.9016, 0.25]], "relaxed_in": "r²SCAN+rVV10", "starting_structure": "a calculated one from the Alexandria database"}, "values": {"refractive_index_at_long_wavelengths": 2.61, "electronic_permittivity": 6.83, "refractive_index_at_589_nm": 2.12, "refractive_index_at_589_nm_by_polarisation": {"along a": 2.18, "along b": 2.28, "along c": 1.91}, "birefringence_at_long_wavelengths": 0.115, "birefringence_at_589_nm": 0.367, "abbe_number": null, "onset_of_direct_absorption_at_1_per_μm_eV": 0.97, "onset_above_band_gap_eV": 0.08, "onset_of_direct_absorption_at_10_per_μm_eV": 1.36, "direct_absorption_at_589_nm_per_μm": 20, "efficiency_of_an_ideal_solar_cell_0.5_μm_thick_by_direct_absorption_percent": 27.5}, "ground_state": {"method": "r²SCAN+rVV10", "program": "dft", "energy_above_hull_meV_per_atom": 17, "magnetic_order": "none"}, "notes_on_the_results": {"notes": ["Every transition is moved up by 0.12 eV, which without the coupling would make the least direct gap 1.20 eV, as in HSE06. The coupling narrows r²SCAN's least direct gap by 0.31 eV, to 0.77 eV, which the shift makes 0.90 eV. It narrows r²SCAN's band gap by 0.17 eV, and the same change turns the 1.06 eV in HSE06 into 0.89 eV.", "The polarisations' onsets lie close together: their spread, from where one reaches 1 per μm to where all do, is 0.07 eV.", "Up to 8 eV, the mean ε₂, smoothed by 0.1 eV, has peaks of 6.3 at 1.6 eV and 5.9 at 2.8 eV.", "Light of 589 nm lies above the direct gap, so the index there is the real part of a complex one, which we haven't tested and which can change fast with the wavelength. The mean index doesn't rise from 656 nm to 486, where it is 2.49 and 2.37, so it has no Abbe number.", "Sunlight (AM1.5G) offers 52.1 mA/cm² above the band gap of 0.89 eV, of which a film 500 nm thick on a mirror, with no reflection at its front, absorbs 49.6. With only the radiative loss of a perfect absorber with that gap, a film's efficiency would be 27.5%.", "Without the coupling, by the same functional and shift, absorption would reach 1 per μm at 1.31 eV, which is 0.25 eV above its band gap of 1.06 eV; the spread between polarisations would be 0.12 eV; at 589 nm the absorption would be 27 per μm and the index 2.46; a film's efficiency would be 25.8%."]}, "run_times": {"this_property": ["r²SCAN single point, 2 runs (12 atoms): 10 s (24 k-points) and 17 s (96 k-points) on 4 vCPUs (Intel Xeon).", "r²SCAN single point with band energies (12 atoms, 48 k-points, bands at 66 k-points): 12 s on 16 vCPUs (Intel Xeon).", "r²SCAN single point with band energies (12 atoms, 48 k-points, bands at 8 k-points): 18 s on 4 vCPUs (Intel Xeon).", "HSE06 single point with band energies (12 atoms, 36 k-points, bands at 6 k-points): 24 s on 32 vCPUs (Intel Xeon).", "r²SCAN+SOC single point with band energies (12 atoms, 36 k-points, with a search for the band edges over many further k-points): 16 s on 16 vCPUs (Intel Xeon).", "r²SCAN+SOC single point with independent-particle optics (12 atoms, 144 k-points, 1,152-point k-mesh for the optics, 262 bands): 4.4 min on 16 vCPUs (AMD EPYC).", "r²SCAN single point with independent-particle optics (12 atoms, 144 k-points, 1,152-point k-mesh for the optics, 131 bands): 71 s on 16 vCPUs (Intel Xeon).", "r²SCAN single point with independent-particle optics (12 atoms, 72 k-points, 131 bands, k·p interpolation between the k-points): 66 s on 4 vCPUs (Intel Xeon).", "Together these used 1.9 vCPU-hours."]}}